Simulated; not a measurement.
{"formula": "Ba2SrY2Cu2PtO10", "space_group": "C2/m", "property": "dielectric response", "method": {"name": "r²SCAN finite displacements for the vibrations and the Born charges, by forces and Berry phases, and HSE06 perturbation theory for the electronic permittivity, at 0 K, in its magnetic order", "program": "dft", "known_error": "In our tests of this method on magnetic insulators in which HSE06 gave a value, most of them with a U, the electronic permittivity was typically 5% from the measured one (12 crystals, whose mean errors reached 10%), and the static one typically 7% (15, many measured at room temperature, whose mean errors reached 21%)."}, "notes": ["Perturbation theory here doesn't take r²SCAN with spin, so the electronic permittivity is HSE06's, on the same structure.", "The indices and the reflectance, at normal incidence, hold well below the gap and above the vibrations, and the polarisability is by Clausius and Mossotti's relation. A single permittivity is a mean over directions, and the single index and the reflectance follow from the mean electronic permittivity. The principal indices are listed lowest first, and the birefringence is their spread.", "Tensors have x along a and y in the plane of a and b, and a Born tensor is that of the atom at its site's listed position, with a row for each direction of the field. An element's sites are numbered in the structure's order.", "The listed frequencies are harmonic, at Γ and transverse, with each degenerate set given once. Stability away from Γ wasn't calculated.", "The values leave out spin–orbit coupling.", "The remaining notes are on the crystal's structure and ground state.", "r²SCAN can choose the wrong magnetic order, or give one to a crystal that really has none."], "caution": "The crystal's structure or ground state is in some doubt; see the notes after the results.", "structure": {"cell": {"a": 12.426, "b": 5.737, "c": 7.34, "beta": 105.43}, "sites": [["Ba", "4i", 0.1502, 0, 0.5282], ["Sr", "2a", 0, 0, 0], ["Y", "4i", 0.3099, 0, 0.1253], ["Cu", "4i", 0.4148, 0, 0.8053], ["Pt", "2d", 0, 0.5, 0.5], ["O", "4i", 0.3332, 0, 0.4518], ["O", "8j", 0.0187, 0.2754, 0.7211], ["O", "8j", 0.1755, 0.2637, 0.1205]], "relaxed_in": "r²SCAN", "starting_structure": "a calculated one from the Materials Project"}, "values": {"static_permittivity": 14.7, "electronic_permittivity": 4.27, "ionic_permittivity": 10.4, "refractive_index": 2.07, "principal_refractive_indices": [2.007, 2.022, 2.167], "birefringence": 0.16, "reflectance_below_the_gap": 0.121, "electronic_polarisability_Å3_per_formula_unit": 31.4, "static_permittivity_tensor": [[13.1, 0, -0.4], [0, 13.0, 0], [-0.4, 0, 18.1]], "electronic_permittivity_tensor": [[4.53, 0, -0.27], [0, 4.03, 0], [-0.27, 0, 4.25]], "born_charges_e": [{"site": "Ba", "mean": 2.91, "tensor": [[3.33, 0, -0.08], [0, 3.18, 0], [0.08, 0, 2.21]]}, {"site": "Sr", "mean": 2.81, "tensor": [[2.27, 0, 0.13], [0, 3.22, 0], [0, 0, 2.94]]}, {"site": "Y", "mean": 3.77, "tensor": [[4.03, 0, 0.1], [0, 3.31, 0], [-0.08, 0, 3.99]]}, {"site": "Cu", "mean": 1.62, "tensor": [[2.07, 0, -0.73], [0, 1.45, 0], [-0.93, 0, 1.33]]}, {"site": "Pt", "mean": 2.22, "tensor": [[2.35, 0, -0.37], [0, 1.48, 0], [-0.17, 0, 2.82]]}, {"site": "O1", "mean": -2.25, "tensor": [[-3.26, 0, -0.1], [0, -1.5, 0], [-0.13, 0, -1.99]]}, {"site": "O2", "mean": -1.99, "tensor": [[-1.76, 0.03, 0.25], [0.02, -2.01, 0.39], [0.26, 0.46, -2.2]]}, {"site": "O3", "mean": -2.29, "tensor": [[-2.48, 0.66, 0.21], [0.75, -2.39, 0.16], [0.32, 0.06, -2.01]]}], "infrared_active_frequencies_cm-1": [75, 84, 101, 118, 127, 144, 148, 154, 191, 194, 198, 237, 279, 286, 290, 313, 320, 346, 351, 403, 415, 463, 472, 512, 549, 577, 610], "permittivity_that_each_adds": [2.8, 0.01, 0.11, 1.24, 0.16, 0.77, 0.24, 0.14, 0.51, 0.43, 0.14, 0.01, 0.0, 0.12, 0.12, 0.24, 0.84, 0.05, 0.8, 0.35, 0.17, 0.03, 0.42, 0.2, 0.12, 0.4, 0.0], "other_optical_frequencies_cm-1": [65, 103, 125, 136, 141, 157, 190, 196, 215, 228, 231, 275, 282, 293, 308, 350, 366, 441, 447, 507, 557, 595, 610, 642], "highest_polar_longitudinal_frequency_cm-1": 681}, "ground_state": {"method": "r²SCAN", "program": "dft", "energy_above_hull_meV_per_atom": 0, "magnetic_order": "antiferromagnetic"}, "notes_on_the_results": {"notes": ["Of the 10.4 that the ions add to the mean permittivity, 2.80 comes from the vibration at 75 cm⁻¹ (kinetic energy 58% Ba, 12% Pt and 11% O), 1.24 from that at 118 cm⁻¹ (44% Pt, 38% Ba and 14% O) and 0.84 from that at 320 cm⁻¹ (75% O and 17% Y). The polar vibrations' mean frequency, weighted by what each adds and taken over inverse squares, is 121 cm⁻¹.", "The lowest optical vibration's kinetic energy is 100% Ba, and the highest one's 100% O.", "The structure's symmetry forbids piezoelectricity.", "For comparison, the crystal was relaxed again and calculated wholly in PBEsol, with a U of 7 eV on Cu. Its volume there is 1.8% smaller. Its gap on the k-mesh is then 1.30 eV. That gives a mean electronic permittivity of 5.19 and a static one of 16.7, with the lowest vibration at 63 cm⁻¹. That relaxation, and any run in PBEsol with phonons or Berry phases, count in this record's times, but not in its values.", "The remaining notes are on the crystal's structure and ground state.", "Without a U, the gap in r²SCAN of a compound with moments on an open d shell can be several times too narrow."]}, "run_times": {"this_property": ["r²SCAN finite-difference Γ-point phonons with their ground state (18 atoms, 72 k-points, spin-polarised): 7.0 min on 16 vCPUs (AMD EPYC).", "r²SCAN single point with Berry-phase polarisation, 33 runs (18 atoms, 100 k-points, spin-polarised): 14 to 37 s each on 16 vCPUs (AMD EPYC), summing to 14 min.", "HSE06 single point (18 atoms, 3×3×3 k-mesh, spin-polarised): 46 s on 16 vCPUs (AMD EPYC).", "HSE06 DFPT permittivity and Born charges with their ground state (18 atoms, 3×3×3 k-mesh, further k-points of its own for the field's response, spin-polarised): 6.8 min on 32 vCPUs (AMD EPYC).", "PBEsol+U single point, 4 runs (18 atoms, spin-polarised): from 16 s (30 k-points, light settings) to 25 s (36 k-points) on 4 vCPUs (AMD EPYC), summing to 82 s.", "PBEsol+U single point (18 atoms, 192 k-points, spin-polarised): 29 s on 16 vCPUs (AMD EPYC).", "PBEsol+U search for the lowest filling of the orbitals, 2 runs (18 atoms, 15 k-points, spin-polarised, light settings): 15 to 24 s each on 4 vCPUs (AMD EPYC).", "PBEsol+U relaxation (18 atoms, 36 k-points, spin-polarised, 6 steps): 19 s on 16 vCPUs (AMD EPYC).", "PBEsol+U single point with band energies, 2 runs (18 atoms, 192 k-points, spin-polarised): 35 s (bands at 38 k-points) and 41 s (bands at 93 k-points) on 16 vCPUs (AMD EPYC).", "PBEsol+U DFPT Γ-point phonons, permittivity and Born charges with their ground state (18 atoms, 96 k-points, further k-points of its own for the field's response, spin-polarised): 4.4 min on 16 vCPUs (AMD EPYC).", "Together these used 11 vCPU-hours."]}}